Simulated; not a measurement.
{"formula": "Ti5CuSb2", "space_group": "I4/mcm", "property": "relaxed structure and formation energy", "method": {"name": "r²SCAN", "program": "dft", "known_error": "On compounds other than oxides and halides in our tests, it missed measured formation enthalpies by 0.06 eV per atom and volumes by 1.6% on average. Its competing phases and elements may have used one too. Put on one zero, their energies agreed within 0.13 meV per atom in nine of ten, but about one magnetic run in fifty ended in another state."}, "notes": ["A learned potential took the relaxation's first steps, and DFT finished it. No distortion of lower symmetry was looked for, except any that an order of spins or orbitals brings, so the crystal may be unstable against one.", "The values with spin–orbit coupling rest on a further run, with no atom moved and the spins started along c. All the others leave it out.", "The hull is built from a list of measured and predicted phases of these elements, in the same method. Most of those were relaxed by a learned potential and then loosely by DFT, which in a few left the potential's cell as it was.", "In our tests the cohesive energies of 22 transition metals missed by 0.4 eV per atom on average, and a compound carries its elements' errors in proportion.", "The states at the Fermi level are averaged over about 0.1 eV.", "A label such as Ti1 counts that element's sites, in the structure's order.", "The formation energy is relative to ω-Ti (lower in r²SCAN than its usual form), fcc Cu and rhombohedral Sb.", "Our list of phases has no other structure of this formula, so none was compared."], "caution": "Some of these results are doubtful; see the notes after them.", "values": {"formation_energy_eV_per_atom": -0.445, "energy_above_hull_meV_per_atom": 17, "cohesive_energy_eV_per_atom": 4.5, "band_gap_eV": 0.0, "states_at_fermi_level_per_eV_per_atom": 0.81, "unenhanced_sommerfeld_coefficient_mJ_per_K2_per_mol_of_atoms": 1.9, "density_g_per_cm3": 6.53, "volume_Å3_per_atom": 17.38, "magnetic_order": "antiferromagnetic", "kind_of_order_is_decided_in_this_method": true, "net_moment_μB_per_formula_unit": 0.0, "formation_energy_with_spin_orbit_eV_per_atom": -0.444, "band_gap_with_spin_orbit_eV": 0.0, "states_at_fermi_level_with_spin_orbit_per_eV_per_atom": 0.81, "dimensions_of_bonding": 3, "is_polar": false, "nearest_neighbours_Å": {"Cu–Cu": 2.56, "Ti–Ti": 2.56, "Ti–Cu": 2.68, "Ti–Sb": 2.74}, "neighbours": {"Ti1": "10 Ti (2 at 2.56 and 8 at 3.34 Å) and 4 Sb at 2.74 Å", "Ti2": "2 Cu at 2.68 Å, 4 Sb (2 at 2.78 and 2 at 3.01 Å) and 9 Ti at 2.98 to 3.34 Å", "Cu": "2 Cu at 2.56 Å and 8 Ti at 2.68 Å", "Sb": "10 Ti (2 at 2.74, 4 at 2.78 and 4 at 3.01 Å)"}, "shortest_distances_of_other_pairs_Å": {"Sb–Sb": 3.6}, "lowest_mixture_of_other_formulas": [{"formula": "Ti10CuSb5", "space_group": "I422", "share_of_atoms": 0.667, "formation_energy_eV_per_atom": -0.546, "structure_is_by_analogy": true}, {"formula": "TiCu", "space_group": "P4/nmm", "share_of_atoms": 0.167, "formation_energy_eV_per_atom": -0.143, "structure_is_from": "the Materials Project"}, {"formula": "Ti3Sb", "space_group": "Pm-3n", "share_of_atoms": 0.167, "formation_energy_eV_per_atom": -0.444, "structure_is_from": "the Materials Project"}], "energy_above_that_mixture_meV_per_atom": 17}, "structure": {"cell": {"a": 10.418, "c": 5.123}, "sites": [["Ti", "4b", 0, 0.5, 0.25], ["Ti", "16k", 0.0735, 0.2135, 0], ["Cu", "4a", 0, 0, 0.25], ["Sb", "8h", 0.1641, 0.6641, 0]], "relaxed_in": "r²SCAN", "before_relaxation": {"source": "a calculated one from the Materials Project", "space_group": "I4/mcm", "cell": {"a": 10.412, "c": 5.121}, "sites": [["Ti", "4b", 0, 0.5, 0.25], ["Ti", "16k", 0.0741, 0.214, 0], ["Cu", "4a", 0, 0, 0.25], ["Sb", "8h", 0.1639, 0.6639, 0]]}}, "notes_on_the_results": {"notes": ["The relaxed crystal is itself among the listed phases, one from the Materials Project, and the Materials Project or the COD lists a sample in its space group.", "DFT often gives a metal weak moments that the real one lacks, so this one's may not be real."]}, "run_times": {"relaxation_and_ground_state": ["r²SCAN single point, 29 runs: from 19 s (16 atoms, 320 k-points) to 12 min (16 atoms, 160 k-points, spin-polarised, light settings) on 4 vCPUs, summing to 68 min.", "r²SCAN single point, 17 runs (spin-polarised, light settings): from 12 s to 2.3 min (both of those: 16 atoms, 160 k-points) on 16 vCPUs, summing to 13 min.", "r²SCAN relaxation, 5 runs (spin-polarised): from 81 s (16 atoms, 160 k-points, 6 steps) to 5.2 min (32 atoms, 72 k-points, 4 steps) on 4 vCPUs (Intel Xeon), summing to 15 min.", "r²SCAN relaxation (16 atoms, 320 k-points, spin-polarised, 5 steps): 1.9 min on 16 vCPUs (AMD EPYC).", "r²SCAN single point, 19 runs (16 atoms, 160 k-points, spin-polarised, light settings): 6.3 to 51 min each on 4 vCPUs, summing to 5.8 h.", "r²SCAN single point, 11 runs (16 atoms, 160 k-points, spin-polarised, light settings): 82 s to 17 min each on 16 vCPUs, summing to 45 min.", "r²SCAN single point with band energies (32 atoms, 160 k-points, bands at 72 k-points, spin-polarised): 95 s on 16 vCPUs (AMD EPYC).", "r²SCAN single point with density of states (32 atoms, 32 k-points, 256-point k-mesh for the density of states, spin-polarised): 3.4 min on 4 vCPUs (Intel Xeon Platinum 8259CL).", "r²SCAN+SOC single point with density of states (32 atoms, 32 k-points, 256-point k-mesh for the density of states): 51 s on one H100 GPU.", "Together these used 45 vCPU-hours and 51 s of an H100."]}}